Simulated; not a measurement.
{"film": "amorphous In–Ga–Zn oxide (In:Ga:Zn = 2:1:2)", "defect": "one added H", "method": "Plane-wave PAW DFT in VASP 6.6.1, with the potentials In_d, Ga_d_GW, Zn, O and H, at 450 eV, in a periodic amorphous cell of about 72 metal atoms, made self-consistent at the one k-point (¼, ¼, ¼). Each run begins with a rough one in PBEsol, which in a charged cell gives a BRMIX warning, as it starts from neutral atoms. Every run is a single point at a structure that r²SCAN relaxed in our DFT code, in a cell that a learned potential had quenched. A defect's structure is a minimum from a search about one site. It needn't be the lowest there, nor its charge the stable one. The cell has one defect for about 100 O, and a uniform background cancels any charge. Its O are matched to the perfect film's by the least movement, which also names any vacant site, and a distance from the defect is from the nearest of that site and its H. r²SCAN and LAK are meta-GGAs, and HSE06 is a screened hybrid. A quadrupole coupling, as NMR sees it, is C_Q = eQV_zz/h, where V_zz is the largest principal value in size of the electric field gradient at the nucleus, with the atoms at rest and no spin. η is that tensor's asymmetry, from 0 to 1, and near 1 the sign of C_Q means little. Q is 2.85783 for ²H, −25.58 for ¹⁷O, 772 for ¹¹⁵In, 107 for ⁷¹Ga and 122 for ⁶⁷Zn, in mb (Pyykkö, Mol. Phys. 116, 1328, 2018), the last good to 8%. The cores are frozen, so their polarisation is left out. The atoms described are any H, any hydroxyl's O, the nearest metal to any H on metal and, where electrons are trapped, the nearby metal or pair of metals whose spheres gain most s electrons in r²SCAN. Beside an H, those must also match the metals that hold the electrons in our DFT code. If that leaves no O or no metal, the most changed one is added, which is that within 4 Å whose 1s level the defect moves most, up or down. In, Ga and Zn count as bonded to O within 2.65, 2.35 and 2.5 Å, and to H within 2.45, 2.2 and 2.25, and H to O within 1.3.", "film's_making": "The film is modelled by 7 cubic, periodic and stoichiometric cells of 161 atoms, with no surface and no hydrogen of their own. A learned potential cooled each from a melt, at 10 K/ps from 1,900 to 700 K, at no pressure. 1 more of this film's cells was dropped for beginning to crystallise. r²SCAN relaxed the cells to zero pressure, though a cube keeps a shear stress of about 1 GPa, and aged them: it put a vacancy (neutral, and +2) or a proton at each O, or a hydride beside each metal atom, relaxed, undid that and relaxed again, and kept any form that was over 0.04 eV lower with no O–O or metal–metal bond. A wider search can still find lower ones. A sputtered or ALD film isn't made so, and its structure may differ.", "known_errors": "Against PySCF's r²SCAN with all electrons in 11 small molecules, the gradients at In, Ga and Zn were on average 10 to 12% too small with the usual potentials, and 2 to 4% with semicore ones, which free the next s and p shells. With either they were about 4% too small at O, and 3% too large at H. In four cells of amorphous InGaZnO₄, semicore potentials raised In's by 10%, Ga's by 9% and Zn's by 4%. No value here is corrected for that. In five defects' cells with the usual potentials, a cutoff of 600 eV or four k-points moved an element's in r²SCAN by under 1% on average. No larger cell was tried, and no second code has repeated a film.", "lab_check": "Against seven measured couplings of Zn, Ga and O in crystalline oxides and hydroxides, r²SCAN's median miss was 20%, which misses our bar of 15%, LAK's 20% and HSE06's 18%. r²SCAN's were 20 to 26% too small at three Ga, 43% at the one Zn, and up to 17% too large at three O. With semicore potentials, which we tried afterwards, its median miss was 18%. We found none at In or H, or in a film.", "series": "Quadrupole couplings: added H atoms in amorphous In–Ga–Zn oxide (In:Ga:Zn = 2:1:2)", "cell": {"name": "cell 6, site 117", "atoms_with_no_defect": "In28 Ga14 Zn28 O91", "side_Å": 12.82, "film's_density_g/cm³": 6.03}, "charge": "−1", "hydrogen_is": "a hydroxyl", "atoms_within_4_Å_of_the_defect_or_described_below,_by_their_numbers_in_this_cell,_xyz_in_Å": "H 161: 0.00 0.00 0.00; O 111: 0.44 -0.60 0.67; O 149: -0.34 1.07 -1.28; Ga 28: 0.73 0.42 2.15; Zn 66: 1.19 -1.95 -0.59; O 117: -0.40 -2.03 -1.71; O 144: -2.65 0.75 0.28; O 71: -0.26 1.95 2.09; In 18: -0.29 -0.21 -2.90; O 75: 2.54 -0.77 -1.51; Zn 53: -2.25 1.62 -1.40; In 16: 1.23 2.45 -1.76; Zn 56: -2.02 2.23 1.37; O 122: 2.42 1.04 2.57; O 97: -3.03 -2.11 0.67; O 82: 0.37 -0.45 3.72; Ga 39: -3.66 -0.40 1.16", "about_this_form": ["This form is a minimum in r²SCAN, but not in HSE06. Relaxing it in HSE06 in our DFT code led to another structure, with a move of 0.5 Å. All values here, HSE06's included, are at r²SCAN's structure.", "A wider search in r²SCAN has since found a lower form at this site and charge.", "Its H is bonded as at charge +1, and metals nearby trap the two further electrons. Except in Ga-rich films with no In, such forms nearly always lie over their site's form at +1 in HSE06, even with the Fermi level at the conduction edge.", "The film doesn't go back once this defect is undone, so its changes include a lasting rearrangement."], "nuclei": [{"nucleus": "²H of atom 161", "is": "a hydroxyl's H", "neighbours_(and_how_many_O_each_metal_has)": "nearest O at 1.000 and 1.70 Å; its O has Ga at 1.82 Å (4 O), Zn at 1.99 Å (4 O)", "C_Q_MHz": {"r²SCAN": 0.193, "LAK": 0.191, "HSE06": 0.194}, "η": {"r²SCAN": 0.17, "LAK": 0.18, "HSE06": 0.17}}, {"nucleus": "¹⁷O of atom 111", "is": "a hydroxyl's O", "neighbours_(and_how_many_O_each_metal_has)": "Ga at 1.82 Å (4 O), Zn at 1.99 Å (4 O); H at 1.000 Å", "from_the_defect_Å": 1.0, "in_the_perfect_film": "Ga at 1.81 Å (4 O), Zn at 2.00 Å (4 O), In at 2.11 Å (5 O)", "moved_from_there_Å": 0.36, "in_the_perfect_film_in_r²SCAN": {"C_Q_MHz": 4.71, "η": 0.76}, "C_Q_MHz": {"r²SCAN": 6.57, "LAK": 6.26, "HSE06": 6.75}, "η": {"r²SCAN": 0.44, "LAK": 0.54, "HSE06": 0.43}}, {"nucleus": "¹¹⁵In of atom 16", "is": "a metal with a share of the trapped electrons", "neighbours": "O at 2.14, 2.15 and 2.35 Å; nearest metal Zn at 2.71 Å", "from_the_defect_Å": 3.26, "in_the_perfect_film": "O at 2.04, 2.09, 2.11, 2.11 and 2.12 Å; nearest metal Zn at 2.90 Å", "moved_from_there_Å": 4.41, "s_electrons_gained_in_r²SCAN": 0.23, "in_the_perfect_film_in_r²SCAN": {"C_Q_MHz": 232, "η": 0.3}, "C_Q_MHz": {"r²SCAN": -425, "LAK": -432, "HSE06": -452}, "η": {"r²SCAN": 0.3, "LAK": 0.29, "HSE06": 0.29}}], "other_atoms_within_4_Å": {"columns": "the atom (and its neighbours), its distance from the defect in Å, C_Q in MHz in the perfect film in r²SCAN, the same here in r²SCAN, LAK and HSE06, and η here in r²SCAN", "rows": ["O 149 (In2Zn) 1.70 4.26 3.82 3.66 3.91 0.90", "Ga 28 (4 O) 2.31 -12.0 7.1 7.1 7.6 0.90", "Zn 66 (4 O) 2.36 11.9 -10.0 -10.2 -10.4 0.94", "O 117 (In2Zn) 2.68 4.30 3.63 3.43 3.70 0.45", "O 144 (GaZn2, was InGaZn2) 2.77 -2.64 5.06 4.72 5.22 0.71", "O 71 (InGaZn) 2.87 5.14 4.84 4.42 5.10 0.41", "In 18 (5 O, was 4 O) 2.92 243 -293 -289 -311 0.92", "O 75 (GaZn2) 3.06 4.16 3.98 3.70 4.17 0.50", "Zn 53 (4 O, was 5 O) 3.11 25.8 21.0 21.5 21.5 0.65", "Zn 56 (4 O, was 5 O) 3.31 28.5 -16.1 -16.4 -16.6 0.77", "O 122 (In2GaZn, was In2Ga) 3.68 4.56 3.21 2.93 3.45 0.58", "O 97 (Ga3, was InGa2) 3.75 4.30 6.32 5.94 6.49 0.36", "O 82 (InGaZn) 3.77 5.75 5.27 4.84 5.49 0.65", "Ga 39 (4 O) 3.86 28.7 -21.2 -21.2 -22.1 0.17"]}, "run_times": ["r²SCAN ground state, with core levels and field gradients, in VASP, 2 runs (161 to 162 atoms): 481 to 952 s each on 16 vCPUs (AMD EPYC, Intel Xeon).", "LAK ground state, with core levels and field gradients, in VASP (162 atoms): 772 s on 16 vCPUs (Intel Xeon).", "HSE06 ground state, with core levels and field gradients, in VASP (162 atoms): 2,316 s on 16 vCPUs (Intel Xeon)."]}